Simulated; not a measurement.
{"step": "OSiO* → SiO* + O*", "face": "Al₃Ti(110)", "about": "Part of a survey of atoms and small clusters of C, B, Si and P, some with N or O, which a precursor or co-reactant might leave in the thermal atomic layer deposition of Al3Ti on itself. The slab was cut from the crystal at rev-vdW-DF2's lattice (a = 3.833, c = 8.610 Å), and is 8.1 Å thick, with its lowest 57% of atoms held and Al outermost. In rev-vdW-DF2 it had the lowest surface energy of 23 endings of 9 low-index faces that aren't polar, each in its smallest cell, at chemical potentials midway between those of the film's equilibria with its two neighbouring solids. In rev-vdW-DF2's tests of this slab with Cl, CO and an adatom, a finer k-mesh than the energies' moved an energy of adsorption by up to 0.03 eV (1.9%), a wider cell (where the site was the same) by 0.007 eV (0.5%), and more held layers by 0.07 eV (4.5%), where the percentages are of those energies' mean size.", "method": "Plane-wave PAW DFT in our DFT code. rev-vdW-DF2 made the structures and vibrations, from starts that learned potentials proposed, and r²SCAN+rVV10, optB88-vdW and RPBE are single points on those structures. optB88-vdW is close kin to rev-vdW-DF2, so their agreement shows little, and RPBE has no dispersion, so it binds large fragments too weakly. A star marks what is adsorbed. Each fragment is alone in its cell on a clean face, where a film that grows is crowded and rough. Energies are electronic, with no zero-point energy unless they say so. The slab is Al66Ti18, with its lowest 48 atoms held, in a cell of 1.40 nm² by 22.5 Å, with a dipole correction. Its k-mesh is 2×2 shifted for structures and 3×3 shifted for energies, which are extrapolated from a Gaussian smearing of 0.2 eV. Each energy had a search for lower electronic states. rev-vdW-DF2's also tested for a magnet, and the other methods have spin only where it found one. Wavenumbers are with the slab held still, so by the reduced mass the stretch of a bond to one of its atoms is too low, by up to about half where that atom is much the lighter. Reactants and products are each at their lowest found, and apart, from runs that aren't among those timed here. Atoms count as bonded within 1.22 times the sum of their covalent radii plus 0.1 Å, and hollows of different stacking aren't told apart.", "search": "The learned potential PET-MAD began 18 scans and 40 guesses with the bonds half made, and refined the lowest, which it also tried at 24 other places. Another learned potential climbed from 32 copies of the lowest tops. DFT tried 3 of the lowest paths, and a lower one may exist. Moves between sites and conformers are taken to be faster than the step. One calculator jumped between all these structures, which is the likely cause of any warning on its trajectory's energy.", "known_errors": ["Against 15 barriers of small molecules on Ru, Rh, Ir and NiAl, derived from measurements (three are those of functionals that match molecular beams, one of them RPBE), the mean absolute error was 0.41 eV (46% of the mean size) in rev-vdW-DF2, 0.50 (55%) in r²SCAN+rVV10, 0.35 (39%) in optB88-vdW and 0.16 (18%) in RPBE. On average rev-vdW-DF2 put the 7 from the gas 0.56 eV (77%) too low, the 5 splittings on the surface 0.29 eV (31%) too low and the 3 recombinations 0.28 eV (22%) too high. In rev-vdW-DF2, 29 differences between them of over 0.2 eV (0.87 on average) were 58% off, and 86% had the right sign. So rev-vdW-DF2 missed our pass mark (0.2 eV and 25%, with differences under 50% off and 85% right in sign). RPBE met it. Trends between faces are barely tested. No measured case had a halogen, a precursor or a large ligand, or was on Mo or a silicide.", "No measured case had B, Si, P, a bare cluster or a C–C scission, and the error in an energy of formation grows with each atom.", "A random 162 steps were searched again on PET-MAD alone, about three times as hard and from another seed. In rev-vdW-DF2 its top was over 0.1 eV lower (about 14% of a typical barrier) in 24, and that much higher in 11. Only 10 of the lower ones were converged saddles that lead to the products, and those were at most 0.5 eV lower.", "As a test of the program alone, VASP made r²SCAN+rVV10 single points on the same structures for 1099 steps of smaller fragments without spin. Its barriers differed from our DFT code's by a mean 0.004 eV (0.6% of their mean size), and by at most 0.03."], "outcome": "The top is a saddle that was converged on DFT's forces, with a negative curvature along its mode. DFT relaxations from its two sides gave the structures before and after it. Those could stop at 0.05 eV/Å, so either may be a shelf and no true minimum.", "top_above_the_reactants_eV": {"rev-vdW-DF2": 0.37, "r²SCAN+rVV10": 0.41, "optB88-vdW": 0.33, "RPBE": 0.37, "range": "0.08 eV, 22% of their mean size (0.08 eV without RPBE)"}, "reaction_energy_eV": {"rev-vdW-DF2": -0.08, "r²SCAN+rVV10": -0.08, "optB88-vdW": -0.17, "RPBE": -0.03, "range": "0.14 eV, of values near zero (0.09 eV without RPBE)", "signs": "too near zero to tell"}, "rates": {"about": "By transition-state theory, at kT/h over the highest in free energy of the top and the two sides, with no tunnelling, diffusion or count of equivalent paths. Where two fragments meet, a constant is per site, and is to be multiplied by both coverages. The adsorbate's atoms vibrate harmonically on a rigid slab, with imaginary modes and those under 50 cm⁻¹ raised to that, which understates the entropy of what is loosely bound.", "°C": [200, 300, 400], "forward": {"rev-vdW-DF2_zero_point_change_to_the_top_eV": -0.05, "rev-vdW-DF2_prefactor_over_the_top_at_300_°C_per_s": "1.5e+13", "log10_rate_constant_per_s": {"rev-vdW-DF2": [9.6, 10.3, 10.8], "r²SCAN+rVV10": [9.2, 9.9, 10.5], "optB88-vdW": [10.1, 10.7, 11.1], "RPBE": [9.6, 10.3, 10.8], "range": [0.9, 0.8, 0.6], "range_without_RPBE": [0.9, 0.8, 0.6]}}, "backward": {"rev-vdW-DF2_zero_point_change_to_the_top_eV": -0.02, "rev-vdW-DF2_prefactor_over_the_top_at_300_°C_per_s": "6.9e+12", "log10_rate_constant_per_s": {"rev-vdW-DF2": [8.2, 9.0, 9.6], "r²SCAN+rVV10": [7.7, 8.7, 9.3], "optB88-vdW": [7.6, 8.6, 9.2], "RPBE": [8.7, 9.4, 10.0], "range": [1.1, 0.8, 0.8], "range_without_RPBE": [0.6, 0.4, 0.4]}}}, "in_rev-vdW-DF2": {"apart": {"OSiO*": "O to 2 Al (×2); Si to 3 Al and 1 Ti", "O*": "O to 2 Al and 1 Ti", "SiO*": "O to 2 Al and 1 Ti; Si to 2 Al and 1 Ti"}, "along_the_path": {"before": {"eV_against_the_top_on_the_structures_mesh": -0.2, "parting_O1–Si2_Å": 1.84, "bonded": "O to 2 Al and 1 Ti; Si to 2 Al and 1 Ti; O to 2 Al"}, "top": {"eV_against_the_top_on_the_structures_mesh": 0.0, "parting_O1–Si2_Å": 2.29, "bonded": "O to 2 Al and 1 Ti; Si to 3 Al and 1 Ti; O to 2 Al"}, "after": {"eV_against_the_top_on_the_structures_mesh": -0.62, "parting_O1–Si2_Å": 3.47, "bonded": "O to 2 Al and 1 Ti; Si to 4 Al and 1 Ti; O to 2 Al"}}, "at_the_top": {"bonds_to_the_slab_Å": {"O1–Al(s)": [1.83, 1.84], "O1–Ti(s)": [2.24], "Si2–Al(s)": [2.61, 2.73, 2.79], "Si2–Ti(s)": [3.02], "O3–Al(s)": [1.86, 1.91]}, "own_bonds_Å": {"Si2–O3": 1.77}, "bader_charge_e": -2.95, "bader_charges_e": {"O1": -1.65, "Si2": 0.45, "O3": -1.76}, "work_function_eV": {"clean": 4.3, "with_it": 4.32}, "d_band_centre_of_the_bonded_atoms_when_clean_eV": 1.23, "largest_move_of_a_slab_atom_Å": 0.49, "wavenumbers_cm-1": "157i 137 181 233 322 370 418 530 560", "structure_Å": "O1 0.00 0.00 0.59; Si2 -1.71 1.39 1.23; O3 -2.53 -0.17 1.21; Ti(s) 0.10 1.36 -1.19; Al(s) -1.34 -1.18 0.20; Al(s) 1.59 -0.74 0.01; Al(s) -2.63 1.50 -1.34; Al(s) -1.18 3.63 0.00; Al(s) -3.97 -0.65 0.06"}}, "notes_on_the_results": {"doubts": ["OSiO* moves an atom of the slab by 1.57 Å, so it doesn't simply lie on the face as that was cut."]}, "run_times": ["a search for a fragment's poses with the learned potential PET-MAD (87 atoms): 382 s on 16 vCPUs (AMD EPYC).", "a search for a step's saddles with the learned potential PET-MAD (87 atoms): 328 s on 16 vCPUs (AMD EPYC).", "rev-vdW-DF2 search for a saddle and its ends in our DFT code, with the learned potential PET-MAD choosing the steps, 2 runs (87 atoms): 237 to 427 s each on 16 vCPUs (AMD EPYC).", "rev-vdW-DF2 relaxation of a slab in our DFT code (84 atoms): 22 s on 16 vCPUs (AMD EPYC).", "rev-vdW-DF2 single point on a slab in our DFT code, with a search for lower electronic states, 3 runs (84 to 87 atoms): 23 to 285 s each on 16 vCPUs (AMD EPYC).", "r²SCAN+rVV10 single point on a slab in our DFT code, with a search for lower electronic states, 2 runs (84 to 87 atoms): 110 to 370 s each on 16 vCPUs (AMD EPYC, Intel Xeon).", "optB88-vdW single point on a slab in our DFT code, with a search for lower electronic states, 2 runs (84 to 87 atoms): 39 to 43 s each on 16 vCPUs (AMD EPYC).", "RPBE single point on a slab in our DFT code, with a search for lower electronic states, 2 runs (84 to 87 atoms): 31 to 40 s each on 16 vCPUs (AMD EPYC, Intel Xeon).", "searches for saddles and their ends with a learned potential, and not DFT (87 atoms): 12 s on one shared H100.", "rev-vdW-DF2 force constants of an adsorbate by finite differences in our DFT code (87 atoms): 153 s on 16 vCPUs (AMD EPYC)."]}